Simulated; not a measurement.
{"material": "amorphous La₂Hf₂O₇", "defect": "Co in place of Hf", "method": "These results are calculated by density functional theory, in the hybrid HSE06 unless a key names another functional. The film is modelled by 6 periodic cells, with no surface, which were chosen from 8 for a low energy and a wide gap. First the learned potential PET-MAD-S 1.6 quenched them from the melt at about 80 K/ps, with springs to keep hot anions from pairing. r²SCAN then aged each by keeping whichever of over 100 local disturbances lowered it, and r²SCAN+rVV10 relaxed it to zero stress. Plain r²SCAN then relaxed its atoms once more. Each site is a random Hf atom of a cell. The film only relaxes about the defect, and isn't melted or annealed with it, so an impurity that was there during growth may be bonded otherwise. Our plane-wave PAW DFT code relaxed each charge at fixed volume and spin, first in r²SCAN (500 eV) from distorted starts and from the neighbouring charges' structures, and then in HSE06 (450 eV) from the best of those, and at some sites also from the bond that two holes make in the cell with nothing added, at Γ. Spin–orbit coupling and zero-point motion are left out. Charged cells have Kumagai and Oba's correction, and vertical levels that of Gake et al., both in our own code, with the film's dielectric constants from perturbation theory in r²SCAN, at Γ in one to three of its cells. A carrier that is trapped away from the defect gets a point charge of its own, even in a neutral cell. Where such a neutral has one pair and no spin, the defect's point charge is shifted by the dipole of the ions' moves. With a distant carrier the correction is rough, and can be off by more than the error stated below.", "known_error": "In our tests, mostly on vacancies, H and main-group guests in oxides and nitrides, a site's thermodynamic level in HSE06 moved by 0.05 eV in VASP at the same structures (root mean square), by 0.2 in a cell four times as large, and by 0.2 with 60% more starts, which moved a mean of six sites by 0.1. Most hardly moved, and a few by 1 eV or more. Those starts moved HSE06's vertical levels by 0.4 eV, and formation energies in both HSE06 and r²SCAN by 0.2, apart from two sites in Si₃N₄. Where we compared them, HSE06's gaps of such cells lay from about 1.5 eV under measured ones (SiO₂ and AlN) to about 1 over (Nb₂O₅), so whether a level near an edge is in a real film's gap isn't settled.", "check_against_measurements": "In HSE06, eleven vertical levels in amorphous oxides were 0.9 eV from measured absorption, photoemission and detrapping energies (root mean square), which misses our bar of 0.6, though an absorption also has the attraction that these leave out. The error in a change was 1.2 eV, against 2.1 for predicting none. HSE06's thermodynamic levels in two silicate glasses failed against redox potentials in melts: under 80% of pairs were in order, and changes were worse than predicting none. A melt compensates each charge and these cells don't, and the errors follow the defect's charge, by about 1 eV for each unit.", "definitions": "A level is the Fermi level at which two relaxed charges are equal in energy, whatever barrier lies between them. A vertical level keeps the atoms of its first charge, and has no attraction between electron and hole. Each method's edges are its own highest filled and lowest empty levels of the same cell with nothing added. They can be tail states, and they and the film's own traps can lie on the miscoordinated atoms that a fast quench leaves. U is the level at which a charge gains an electron less that at which it loses one. It is given only at sites where every carrier is on or beside the defect, and the spin on the Co changes in both steps with no bond between anions made or broken, so its mean needn't be the difference of the mean levels. A carrier counts as spread if under about half of it lies in a sphere of 15 atoms' volume. So small a cell can't hold a shallow, hydrogen-like state. A state with no unpaired electron is spin-restricted. Each method has its own state of each charge, which is the lowest that it found before any correction, except that one with a spread carrier has to be 0.7 eV lower to count, and one with a carrier trapped elsewhere 0.5 eV. Charges that weren't tried can be lower, as the film itself can trap further carriers. A bond is any contact within 0.45 Å of the covalent radii's sum that no third atom bridges at over 80°. But two cations, or two anions, that have two N or O neighbours in common count as bonded only if they share a filled orbital near the gap. Formation energies have the Fermi level at the method's own valence edge, and exchange atoms with fcc Co and hcp Hf. They leave out what the glass itself gained, where undoing the defect shows a gain. If the Co held all the change, its formal valence would be the charge plus 4. An atom's spin or share is that in its Voronoi cell. Where a state lists contacts between the film's cations, two that have an N or O neighbour in common appear only if they share a filled orbital near the gap. A real bond can be missing from that list.", "charges_tried": ["+1", "0", "−1", "−2", "−3"], "site": "1 of 6", "place_angstrom": [0.79, 4.84, 4.9], "bonds_of_the_Hf_that_was_there_in_r2scan": "O at 2.01, O at 2.02, O at 2.08, O at 2.08, O at 2.10, O at 2.27 Å", "the_host_cells_atoms_by_number_of_bonds_in_r2scan": {"Hf": {"6": 19, "7": 1}, "La": {"5": 1, "6": 3, "7": 10, "8": 6}, "O": {"3": 19, "4": 50, "5": 1}}, "structure_before_relaxing_made_from_the_r2scan_host": {"lattice_angstrom": [[11.608, 0.095, 0.041], [0.098, 11.899, -0.053], [0.039, -0.054, 11.783]], "positions_angstrom": {"Hf1": [2.3, 10.76, 7.06], "Hf2": [5.36, 8.16, 6.42], "Hf3": [9.33, 5.96, 0.59], "Hf4": [12.0, 3.34, 2.04], "Hf5": [7.18, 4.64, 6.72], "Hf6": [10.53, 9.94, 8.45], "Hf7": [11.01, 7.3, 10.28], "Hf8": [6.46, 11.43, 2.83], "Hf9": [2.31, 1.45, 9.1], "Hf10": [8.48, 4.21, 9.74], "Hf11": [7.86, 10.2, 6.38], "Hf12": [11.11, 9.93, 4.59], "Hf13": [5.86, 2.86, 3.51], "Hf14": [9.37, 4.67, 3.54], "Hf15": [5.29, 5.91, 8.94], "Hf16": [5.64, 5.4, 0.43], "Hf17": [10.75, 1.04, 11.01], "Hf18": [11.95, 11.83, 1.99], "Hf19": [5.27, 2.53, 9.49], "La20": [11.95, 7.47, 2.62], "La21": [5.07, 8.8, 0.74], "La22": [3.11, 9.66, 3.96], "La23": [3.27, 1.43, 1.13], "La24": [8.85, 1.22, 4.67], "La25": [11.21, 3.37, 7.79], "La26": [3.75, 5.93, 3.11], "La27": [5.24, 10.35, 9.31], "La28": [2.32, 4.95, -1.04], "La29": [9.91, 7.21, 6.02], "La30": [0.83, 1.23, 5.16], "La31": [8.38, 0.95, 8.76], "La32": [7.75, 7.97, 9.56], "La33": [5.32, 0.71, 6.45], "La34": [3.8, 4.11, 6.44], "La35": [8.78, 10.27, 12.15], "La36": [7.78, 2.22, 0.89], "La37": [1.71, 7.23, 7.32], "La38": [1.63, 10.26, 10.71], "La39": [7.38, 8.02, 3.5], "O40": [5.92, 3.92, 1.78], "O41": [-0.69, 1.63, 12.9], "O42": [8.58, 3.53, 7.79], "O43": [11.54, 5.56, 6.75], "O44": [3.67, 5.67, 0.75], "O45": [4.19, 15.46, 3.96], "O46": [1.38, 4.94, 2.91], "O47": [5.87, 10.18, 6.88], "O48": [4.84, 4.4, 10.46], "O49": [3.82, 1.71, 10.62], "O50": [5.62, 1.35, 1.9], "O51": [7.48, 5.73, 8.66], "O52": [8.1, 0.23, 2.09], "O53": [2.48, 5.85, 5.37], "O54": [5.7, 3.97, 8.1], "O55": [7.17, 2.68, 10.26], "O56": [1.06, -1.17, 5.42], "O57": [7.46, 10.51, 4.42], "O58": [8.72, 0.52, 11.18], "O59": [1.48, 3.27, 9.17], "O60": [9.97, 2.69, 9.98], "O61": [3.13, 11.29, 8.85], "O62": [11.04, 11.21, 0.35], "O63": [1.2, 12.61, 10.5], "O64": [1.77, 3.29, 0.6], "O65": [10.79, 6.0, 4.16], "O66": [0.92, 9.56, 8.04], "O67": [3.4, 5.74, 8.36], "O68": [8.04, 3.09, 3.33], "O69": [9.97, 9.96, 6.36], "O70": [3.36, 8.91, 6.64], "O71": [5.82, 6.83, 1.88], "O72": [8.41, 5.35, 5.27], "O73": [10.23, 4.37, 1.59], "O74": [0.47, -2.08, 2.81], "O75": [10.11, 7.82, 8.42], "O76": [3.9, 2.15, 7.91], "O77": [10.5, -0.09, 9.21], "O78": [8.98, 7.74, 11.55], "O79": [10.99, 9.3, 10.36], "O80": [1.21, 6.81, 9.69], "O81": [12.95, 1.63, 2.8], "O82": [5.53, 7.96, 8.49], "O83": [10.8, 11.91, 3.81], "O84": [3.54, 11.6, 5.65], "O85": [11.29, 6.77, 0.47], "O86": [1.33, 0.75, 7.48], "O87": [7.07, 9.62, 1.88], "O88": [7.77, 0.34, 6.58], "O89": [7.76, 4.86, -0.12], "O90": [0.42, 8.12, 5.25], "O91": [6.01, 0.71, 8.83], "O92": [3.73, 9.47, 10.88], "O93": [9.95, 5.5, 10.23], "O94": [1.49, 3.3, 5.99], "O95": [6.71, 9.75, -0.85], "O96": [11.01, 3.4, 4.01], "O97": [6.22, 1.01, 4.32], "O98": [8.61, 6.21, 2.43], "O99": [5.6, 6.07, 6.63], "O100": [8.39, 10.16, 8.48], "O101": [2.1, 11.41, 1.05], "O102": [6.24, 3.32, 5.58], "O103": [7.49, 8.18, 6.09], "O104": [-1.85, 8.52, 3.77], "O105": [2.62, 7.84, 2.62], "O106": [5.87, 6.81, 10.77], "O107": [10.42, 1.79, 6.3], "O108": [4.63, 10.61, 2.49], "O109": [5.01, 8.07, 4.44], "Co110": [0.79, 4.84, 4.9]}}, "gap_in_hse06_ev": 5.25, "gap_in_r2scan_ev": 4.15, "levels": [{"charges": "+1/0", "above_valence_edge_in_hse06_ev": 1.32, "below_conduction_edge_in_hse06_ev": 3.93, "above_valence_edge_in_r2scan_ev": 0.32, "notes_on_hse06": ["Here a carrier lies mainly on the film's atoms beyond the defect's first neighbours at charge +1, in a trap that the film has anyway or that the defect made."]}, {"charges": "0/−1", "above_valence_edge_in_hse06_ev": 1.19, "below_conduction_edge_in_hse06_ev": 4.05, "above_valence_edge_in_r2scan_ev": 1.05}, {"charges": "−1/−2", "above_valence_edge_in_hse06_ev": 2.49, "below_conduction_edge_in_hse06_ev": 2.75, "above_valence_edge_in_r2scan_ev": 2.06}, {"charges": "−2/−3", "above_valence_edge_in_hse06_ev": 4.96, "below_conduction_edge_in_hse06_ev": 0.29, "above_valence_edge_in_r2scan_ev": 3.82}, {"charges": "+1/−1", "above_valence_edge_in_hse06_ev": 1.25, "below_conduction_edge_in_hse06_ev": 3.99, "above_valence_edge_in_r2scan_ev": 0.69, "notes_on_hse06": ["Here a carrier lies mainly on the film's atoms beyond the defect's first neighbours at charge +1, in a trap that the film has anyway or that the defect made."]}], "vertical_levels": [{"from_charge": "0", "to_charge": "−1", "above_valence_edge_in_hse06_ev": 2.48, "below_conduction_edge_in_hse06_ev": 2.77}, {"from_charge": "−1", "to_charge": "0", "above_valence_edge_in_hse06_ev": 0.11, "below_conduction_edge_in_hse06_ev": 5.14}, {"from_charge": "−1", "to_charge": "−2", "above_valence_edge_in_hse06_ev": 3.64, "below_conduction_edge_in_hse06_ev": 1.61}, {"from_charge": "−2", "to_charge": "−1", "above_valence_edge_in_hse06_ev": 1.36, "below_conduction_edge_in_hse06_ev": 3.88}, {"from_charge": "−3", "to_charge": "−2", "above_valence_edge_in_hse06_ev": 3.59, "below_conduction_edge_in_hse06_ev": 1.66}], "u_by_charge_in_hse06_ev": {"−1": 1.3, "−2": 2.47}, "states_in_hse06": [{"charge": "+1", "unpaired_electrons": 4, "carriers": "some trapped elsewhere in the film", "lowest_of_the_charges_tried_at_fermi_levels": "below 1.25 eV", "formation_energy_in_r2scan_ev": 7.99, "correction_included_in_hse06_ev": -0.05, "bonds_of_the_added_Co": "O at 1.88, O at 1.90, O at 1.91, O at 2.02, O at 2.19 Å", "new_bonds_between_anions": ["O56–O90 at 1.46 Å"], "atoms_with_most_spin": [{"atom": "Co110", "spin": 3.14}, {"atom": "O53", "spin": 0.22, "from_the_added_atom_angstrom": 1.9, "bonds": "Co at 1.91, La at 2.40, La at 2.47, La at 2.59 Å"}, {"atom": "O94", "spin": 0.19, "from_the_added_atom_angstrom": 1.9, "bonds": "Co at 1.88, La at 2.30, La at 2.48, La at 2.54 Å"}, {"atom": "O65", "spin": 0.16, "from_the_added_atom_angstrom": 1.9, "bonds": "Co at 1.90, Hf at 2.11, La at 2.42, La at 2.45 Å"}], "trapped_pairs": [{"what": "two holes, in a new bond", "mainly_on": [{"atom": "O56", "from_the_added_atom_angstrom": 5.1, "bonds": "O at 1.46, Hf at 2.23, Hf at 2.30, La at 2.62 Å"}, {"atom": "O90", "from_the_added_atom_angstrom": 3.7, "bonds": "O at 1.46, Hf at 2.25, La at 2.79, La at 3.00, La at 3.02 Å"}]}], "other_minima": [{"uncorrected_energy_over_this_in_hse06_ev": 0.89, "unpaired_electrons": 4, "carriers": "on or beside the defect"}, {"uncorrected_energy_over_this_in_hse06_ev": 0.94, "unpaired_electrons": 2, "carriers": "on or beside the defect"}], "unpaired_electrons_tried_in_either_method": [0, 2, 4], "starts": {"HSE06": 7, "r²SCAN": 19}, "largest_force_ev_per_angstrom": 0.026, "relaxed_positions_of_atoms_that_moved_over_0.15_angstrom": {"Hf8": [6.43, 11.56, 2.68], "Hf12": [10.55, 10.06, 4.44], "La23": [3.13, 1.38, 1.04], "La25": [11.19, 3.54, 7.72], "La26": [3.59, 5.87, 3.06], "La30": [0.88, 1.37, 5.15], "La37": [1.79, 7.15, 7.44], "O43": [11.61, 5.76, 6.91], "O47": [5.9, 10.24, 6.73], "O56": [0.9, -1.85, 5.29], "O57": [8.56, 10.72, 4.54], "O61": [3.22, 11.26, 8.71], "O65": [10.91, 5.9, 4.34], "O69": [10.05, 9.76, 6.49], "O74": [-0.31, -2.09, 2.58], "O75": [10.04, 7.82, 8.57], "O80": [1.22, 6.68, 9.77], "O83": [10.95, 12.07, 3.91], "O84": [3.23, 11.6, 5.5], "O86": [1.28, 0.61, 7.41], "O87": [7.16, 9.66, 2.05], "O90": [0.62, 8.65, 5.12], "O92": [3.82, 9.62, 10.94], "O94": [1.42, 3.47, 5.92], "O96": [10.8, 3.16, 3.91], "O101": [2.0, 11.31, 1.2], "O104": [-1.87, 8.18, 3.98], "O105": [2.46, 7.87, 2.67], "Co110": [0.88, 5.0, 4.98]}}, {"charge": "0", "unpaired_electrons": 3, "carriers": "on or beside the defect", "formation_energy_in_r2scan_ev": 8.31, "bonds_of_the_added_Co": "O at 1.82, O at 1.85, O at 1.86, O at 1.89, O at 1.91 Å", "atoms_with_most_spin": [{"atom": "Co110", "spin": 2.47}, {"atom": "O94", "spin": 0.28, "from_the_added_atom_angstrom": 1.8, "bonds": "Co at 1.82, La at 2.37, La at 2.54, La at 2.57 Å"}, {"atom": "O53", "spin": 0.21, "from_the_added_atom_angstrom": 1.9, "bonds": "Co at 1.89, La at 2.40, La at 2.46, La at 2.61 Å"}], "other_minima": [{"uncorrected_energy_over_this_in_hse06_ev": 0.19, "unpaired_electrons": 5}, {"uncorrected_energy_over_this_in_hse06_ev": 0.25, "unpaired_electrons": 1}, {"uncorrected_energy_over_this_in_hse06_ev": 0.52, "unpaired_electrons": 5, "carriers": "some trapped elsewhere in the film"}, {"uncorrected_energy_over_this_in_hse06_ev": 0.9, "unpaired_electrons": 3, "carriers": "some trapped elsewhere in the film"}, {"uncorrected_energy_over_this_in_hse06_ev": 1.75, "unpaired_electrons": 1, "carriers": "some trapped elsewhere in the film"}], "unpaired_electrons_tried_in_either_method": [1, 3, 5], "starts": {"HSE06": 6, "r²SCAN": 14}, "largest_force_ev_per_angstrom": 0.018, "relaxed_positions_of_atoms_that_moved_over_0.15_angstrom": {"O43": [11.68, 5.61, 6.73], "O46": [1.36, 4.77, 3.27], "O64": [1.76, 3.36, 0.73], "O65": [10.93, 5.79, 4.3], "O94": [1.38, 3.45, 5.84], "O96": [10.67, 3.05, 3.87], "O105": [2.53, 7.76, 2.74], "Co110": [0.86, 5.0, 5.03]}}, {"charge": "−1", "unpaired_electrons": 4, "carriers": "on or beside the defect", "lowest_of_the_charges_tried_at_fermi_levels": "above 1.25 eV and below 2.49 eV", "formation_energy_in_r2scan_ev": 9.36, "correction_included_in_hse06_ev": 0.23, "bonds_of_the_added_Co": "O at 1.85, O at 1.92, O at 1.92, O at 2.02, O at 2.15 Å", "atoms_with_most_spin": [{"atom": "Co110", "spin": 3.13}, {"atom": "O94", "spin": 0.23, "from_the_added_atom_angstrom": 1.9, "bonds": "Co at 1.85, La at 2.35, La at 2.50, La at 2.53 Å"}, {"atom": "O53", "spin": 0.21, "from_the_added_atom_angstrom": 1.9, "bonds": "Co at 1.92, La at 2.36, La at 2.46, La at 2.59 Å"}, {"atom": "O46", "spin": 0.14, "from_the_added_atom_angstrom": 2.0, "bonds": "Co at 2.02, Hf at 2.11, La at 2.53, La at 2.66 Å"}], "other_minima": [{"uncorrected_energy_over_this_in_hse06_ev": 0.31, "unpaired_electrons": 2}], "unpaired_electrons_tried_in_either_method": [0, 2, 4], "starts": {"HSE06": 2, "r²SCAN": 13}, "largest_force_ev_per_angstrom": 0.028, "relaxed_positions_of_atoms_that_moved_over_0.15_angstrom": {"La20": [11.92, 7.36, 2.75], "La25": [11.22, 3.51, 7.73], "O43": [11.59, 5.67, 6.89], "O46": [1.36, 4.85, 3.04], "O65": [10.9, 5.81, 4.3], "O94": [1.41, 3.43, 5.91], "O96": [10.71, 3.09, 3.86], "Co110": [0.9, 4.97, 5.0]}}, {"charge": "−2", "unpaired_electrons": 3, "carriers": "on or beside the defect", "lowest_of_the_charges_tried_at_fermi_levels": "above 2.49 eV and below 4.96 eV", "formation_energy_in_r2scan_ev": 11.42, "correction_included_in_hse06_ev": 0.61, "bonds_of_the_added_Co": "O at 1.98, O at 2.01, O at 2.06, O at 2.06, O at 2.37 Å", "atoms_with_most_spin": [{"atom": "Co110", "spin": 2.7}], "unpaired_electrons_tried_in_either_method": [1, 3], "starts": {"HSE06": 1, "r²SCAN": 11}, "largest_force_ev_per_angstrom": 0.033, "relaxed_positions_of_atoms_that_moved_over_0.15_angstrom": {"La20": [11.92, 7.36, 2.75], "La25": [11.26, 3.55, 7.71], "O43": [11.54, 5.72, 7.0], "O53": [2.63, 5.91, 5.43], "O65": [10.84, 5.86, 4.26], "O96": [10.74, 3.12, 3.85]}}, {"charge": "−3", "unpaired_electrons": 2, "carriers": "on or beside the defect", "lowest_of_the_charges_tried_at_fermi_levels": "above 4.96 eV", "formation_energy_in_r2scan_ev": 15.24, "correction_included_in_hse06_ev": 1.15, "bonds_of_the_added_Co": "O at 1.98, O at 2.09, O at 2.12, O at 2.34 Å", "atoms_with_most_spin": [{"atom": "Co110", "spin": 1.99}], "other_minima": [{"uncorrected_energy_over_this_in_hse06_ev": 0.04, "unpaired_electrons": 4, "carriers": "some trapped elsewhere in the film"}], "unpaired_electrons_tried_in_either_method": [0, 2, 4], "starts": {"HSE06": 3, "r²SCAN": 13}, "largest_force_ev_per_angstrom": 0.034, "relaxed_positions_of_atoms_that_moved_over_0.15_angstrom": {"La20": [11.94, 7.32, 2.79], "La25": [11.27, 3.59, 7.73], "La26": [3.61, 5.84, 3.11], "La37": [1.74, 7.12, 7.21], "O43": [11.44, 5.81, 7.23], "O46": [1.36, 5.02, 2.68], "O53": [2.73, 5.94, 5.4], "O65": [10.85, 5.84, 4.26], "O75": [9.99, 7.9, 8.51], "O85": [11.22, 6.9, 0.51], "O94": [1.46, 3.35, 6.13], "O96": [10.71, 3.09, 3.83], "Co110": [0.96, 4.6, 4.68]}}]}